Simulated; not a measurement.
{"formula": "AgCuF6", "space_group": "R-3", "property": "band gap", "method": {"name": "HSE06, without phonons or spin–orbit coupling", "program": "dft", "known_error": "In our tests on 44 magnetic insulators of 3d metals, HSE06 missed the measured gap, mostly an edge of absorption, by 0.7 eV on average, and was usually too wide."}, "notes": ["The least direct gap is taken within one spin.", "Excitations within a partly filled d shell can absorb light far below this gap.", "Coordinates of k are in the reciprocal axes of the conventional cell.", "The remaining notes are on the crystal's structure and ground state.", "r²SCAN can choose the wrong magnetic order, or give one to a crystal that really has none."], "structure": {"cell": {"a": 5.025, "c": 13.686}, "sites": [["Ag", "3a", 0, 0, 0], ["Cu", "3b", 0, 0, 0.5], ["F", "18f", 0.018, 0.3738, 0.246]], "relaxed_in": "r²SCAN", "starting_structure": "a calculated one from the Open Quantum Materials Database"}, "values": {"band_gap_eV": 2.55, "gap_type": "between opposite spins", "valence_top_at": "zone-boundary point k = (0.5, 0, 0.5)", "conduction_bottom_at": "zone-boundary point k = (0, 0.5, 1)", "least_direct_gap_eV": 3.1, "least_direct_gap_at": "zone-boundary point k = (0.5, 0, 0.5)"}, "ground_state": {"method": "r²SCAN", "program": "dft", "energy_above_hull_meV_per_atom": 1, "band_gap_eV": 1.02, "magnetic_order": "ferrimagnetic"}, "notes_on_the_results": {"notes": ["The valence top is in the spin of the positive moments, and the conduction bottom in the other.", "The remaining notes are on the crystal's structure and ground state.", "The crystal's relaxation began in space group P-1 with 8 atoms in the primitive cell, and ended within 0.03 Å of the higher symmetry of space group R-3."]}, "run_times": {"this_property": ["HSE06 single point with band energies (8 atoms, 4×4×4 k-mesh, bands at 1 k-point, spin-polarised): 16 s on 16 vCPUs (AMD EPYC)."]}}